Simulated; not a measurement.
{"formula": "CaBi2O4", "space_group": "Imma", "property": "Seebeck coefficient against doping and temperature", "of": {"carriers": "electrons"}, "method": {"name": "Boltzmann equation at a constant relaxation time, on HSE06's bands with spin–orbit coupling, as our own script fitted them to its levels and r²SCAN's", "program": "The DFT code and BoltzTraP2 26.3.1", "known_error": "In our only tests with gaps over 1 eV in r²SCAN, on three oxides and TiCoSb, whose gaps reach 2.2 eV, it fell short of all 14 measured coefficients, typically by a third."}, "notes": ["Each mass is that of one parabolic band with as many electrons and the same conductivity or Seebeck coefficient.", "The values without an axis are for grains of all orientations side by side.", "While one sign of carrier conducts, the coefficient depends on how the relaxation time changes with energy, and not on its length. The second set of values has scattering in proportion to the density of states, which in doped crystals missed measurements by more, nearly always falling short, and sometimes had the wrong sign.", "The highest power factor is sought among the dopings of 10¹⁷ to 10²¹ per cm³ that give the coefficient the carriers' own sign, and leave the Fermi level within 0.5 eV of the gap.", "Doping only moves the Fermi level in the static crystal's bands, which is crude at 10²¹ per cm³. Phonon drag and polarons are left out, and whether the crystal can be so doped or so heated isn't calculated.", "The remaining notes are on the crystal's structure and ground state.", "The gap in r²SCAN is typically 20 to 30% too narrow, by our tests.", "With spin–orbit coupling a gap in r²SCAN is usually too narrow, so it needn't be nearer the real one than the gap without."], "values": {"net_doping_per_cm3": [1e+18, 1e+19, 1e+20, 1e+21], "seebeck_coefficient_microvolt_per_K": {"300 K": [-547, -351, -174, -53], "600 K": [-653, -455, -263, -98], "900 K": [-706, -508, -312, -128]}, "seebeck_coefficient_with_scattering_by_density_of_states_microvolt_per_K": {"300 K": [-478, -282, -103, 3], "600 K": [-574, -377, -186, -35], "900 K": [-636, -438, -243, -74]}, "seebeck_coefficient_by_axis_microvolt_per_K": {"a": {"300 K": [-617, -420, -229, -90], "600 K": [-724, -525, -329, -154], "900 K": [-769, -570, -373, -179]}, "b": {"300 K": [-535, -339, -161, -33], "600 K": [-630, -432, -239, -64], "900 K": [-675, -477, -280, -89]}, "c": {"300 K": [-540, -344, -167, -43], "600 K": [-640, -442, -249, -79], "900 K": [-688, -490, -293, -105]}}, "conductivity_over_relaxation_time_1e18_per_ohm_m_s": {"300 K": [0.03, 0.3, 2.8, 19], "600 K": [0.023, 0.23, 2.2, 16], "900 K": [0.018, 0.18, 1.7, 13]}, "conductivity_over_relaxation_time_by_axis_1e18_per_ohm_m_s": {"a": {"300 K": [0.01, 0.11, 1.3, 16], "600 K": [0.014, 0.14, 1.5, 16], "900 K": [0.015, 0.15, 1.5, 15]}, "b": {"300 K": [0.041, 0.41, 3.8, 21], "600 K": [0.028, 0.28, 2.6, 16], "900 K": [0.019, 0.19, 1.8, 12]}, "c": {"300 K": [0.038, 0.38, 3.5, 21], "600 K": [0.027, 0.27, 2.6, 17], "900 K": [0.019, 0.19, 1.9, 13]}}, "undoped_seebeck_coefficient_microvolt_per_K": {"900 K": -130}, "undoped_seebeck_coefficient_with_scattering_by_density_of_states_microvolt_per_K": {"900 K": -356}, "undoped_seebeck_coefficient_by_axis_microvolt_per_K": {"a": {"900 K": 179}, "b": {"900 K": 30}, "c": {"900 K": -877}}, "undoped_conductivity_over_relaxation_time_1e18_per_ohm_m_s": {"900 K": 5.4e-05}, "undoped_conductivity_over_relaxation_time_by_axis_1e18_per_ohm_m_s": {"a": {"900 K": 6e-05}, "b": {"900 K": 6.3e-05}, "c": {"900 K": 3.8e-05}}, "undoped_carriers_of_each_sign_per_cm3": {"900 K": 1700000000000000.0}, "fermi_level_above_the_conduction_band_bottom_eV": {"300 K": [-0.1, -0.04, 0.04, 0.17], "600 K": [-0.26, -0.15, -0.02, 0.15], "900 K": [-0.46, -0.28, -0.1, 0.12]}, "conductivity_mass_in_electron_masses": {"300 K": [0.94, 0.95, 0.99, 1.5], "600 K": [1.2, 1.2, 1.3, 1.7], "900 K": [1.6, 1.6, 1.6, 2.1]}, "seebeck_mass_in_electron_masses": {"300 K": [1.5, 1.5, 1.6, 1.8], "600 K": [1.7, 1.7, 1.8, 1.8], "900 K": [1.7, 1.7, 1.7, 1.6]}, "highest_power_factor_over_relaxation_time_1e10_W_per_m_K2_s": {"300 K": 9.4, "600 K": 20, "900 K": 25}, "doping_at_that_power_factor_per_cm3": {"300 K": 2e+20, "600 K": 4e+20, "900 K": 5e+20}, "seebeck_coefficient_at_that_power_factor_microvolt_per_K": {"300 K": -127, "600 K": -164, "900 K": -181}, "gap_of_these_bands_eV": 1.94}, "structure": {"cell": {"a": 6.867, "b": 7.062, "c": 9.791}, "sites": [["Ca", "4a", 0, 0, 0], ["Bi", "4c", 0.25, 0.25, 0.25], ["Bi", "4e", 0, 0.25, 0.6255], ["O", "8h", 0, 0.0168, 0.241], ["O", "8i", 0.2365, 0.25, 0.0076]], "relaxed_in": "r²SCAN", "starting_structure": "a calculated one from the Alexandria database"}, "ground_state": {"method": "r²SCAN", "program": "dft", "energy_above_hull_meV_per_atom": 119, "magnetic_order": "none"}, "notes_on_the_results": {"notes": ["The bands are r²SCAN's, corrected by a fit to HSE06's own levels at 36 k-points. Near the edges the fit misses a point that is left out of it by about 3 meV, on average.", "The bands have a gap of 1.94 eV, against a gap of 1.50 eV in r²SCAN with spin–orbit coupling.", "Within 0.3 eV of their bottom, the conduction bands have minima at the zone-boundary point k = (0, 0, 1) (one valley) and at the zone-boundary point k = (0, 0.5, 0.5) (2 valleys, 0.05 eV higher). Here k is in the reciprocal axes of the conventional cell. Valleys with a barrier of under 15 meV between them count as one. Where two bands cross, the interpolation can make the crossing look like a valley.", "The sums count the calculated bands' states within 1.2 eV of the band edges, with BoltzTraP2's limit on the Fermi function's argument (fd._FD_XMAX) set to 60. For the second set, our script finds the mean squared velocity at each energy in bins of 0.005 meV, on up to eight randomly shifted k-meshes.", "BoltzTraP2 interpolated the bands from 168 k-points that symmetry leaves distinct, and misses further points near the edges by about 1 meV. As a check, the sums were repeated with those further points in the interpolation, with other random shifts. That changes the given tables of Seebeck coefficients and conductivities by 1% or less, with a coefficient's size taken as at least 86 μV/K and at most 500.", "The undoped values hang on the gap, and the coefficient above all on the assumption that electrons and holes have the same relaxation time. At 900 K they hold only for a perfect crystal, since a real one's defects can outnumber so few carriers. At 300 and 600 K so few carriers cross the gap that they aren't given.", "The remaining notes are on the crystal's structure and ground state.", "The crystal lies 119 meV per atom above another structure of this formula, one from the Materials Project in space group C2/c."]}, "run_times": {"this_property": ["r²SCAN+SOC single point with band energies, 6 runs (14 atoms, 48 k-points): from 13 s (bands at 6 k-points) to 65 s (bands at 74 k-points) on 16 vCPUs (Intel Xeon), summing to 2.9 min.", "Gaussian-process model of a hybrid's correction to the bands, 3 runs: 1 s each on 4 vCPUs (AMD EPYC), summing to 3 s.", "HSE06+SOC single point with band energies, 2 runs (14 atoms, 16 k-points, light settings): 98 s (bands at 12 k-points) and 2.1 min (bands at 18 k-points) on 16 vCPUs (Intel Xeon).", "BoltzTraP2, band interpolation and Boltzmann transport, 2 runs (14 atoms, 7 bands): 14 s (168 irreducible k-points) and 16 s (208 irreducible k-points) on 4 vCPUs (Intel Xeon).", "BoltzTraP2, band interpolation and search for valleys (14 atoms, 7 bands, 168 irreducible k-points): 3 s on 4 vCPUs (AMD EPYC).", "Together these used 1.8 vCPU-hours."]}}